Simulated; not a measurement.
{"formula": "BaEu2PtO5", "space_group": "P-4b2", "property": "electronic permittivity and Born charges", "method": {"name": "HSE06 perturbation theory, with the ions held, on the structure from r²SCAN, in its magnetic order", "program": "dft", "known_error": "In our tests of HSE06 on 15 magnetic insulators, beside four in which it gave no value or didn't finish, the electronic permittivity was typically 6% from the measured one, and no crystal's mean error was much over 10%, except in two compounds of Eu, whose values were 20 and 51% too high, but no tested crystal had a moment on a 4d or 5d metal."}, "notes": ["HSE06, or a U, can also open a gap in a crystal that is really a metal, and an insulator's response then doesn't apply to it.", "The indices and the reflectance, at normal incidence, hold well below the gap and above the vibrations, and the polarisability is by Clausius and Mossotti's relation. A single permittivity is a mean over directions, and the single index and the reflectance follow from the mean electronic permittivity. The principal indices are listed lowest first, and the birefringence is their spread.", "Tensors have x along a and y in the plane of a and b, and a Born tensor is that of the atom at its site's listed position, with a row for each direction of the field. An element's sites are numbered in the structure's order.", "The structure's stability wasn't tested in HSE06.", "The remaining notes are on the crystal's structure and ground state.", "r²SCAN can make the volume of a compound of divalent Eu 5% too small. It also binds trivalent Eu too weakly, by about 0.6 eV for each Eu atom beyond its usual error, in our test against measurement.", "r²SCAN can choose the wrong magnetic order in a metal."], "caution": "Some of these results are doubtful; see the notes after them.", "values": {"electronic_permittivity": 5.13, "refractive_index": 2.26, "principal_refractive_indices": [2.244, 2.244, 2.306], "birefringence": 0.062, "reflectance_below_the_gap": 0.15, "electronic_polarisability_Å3_per_formula_unit": 18.3, "electronic_permittivity_tensor": [[5.04, 0, 0], [0, 5.04, 0], [0, 0, 5.32]], "born_charges_e": [{"site": "Ba", "mean": 2.9, "tensor": [[3.0, -0.06, 0], [0.06, 3.0, 0], [0, 0, 2.7]]}, {"site": "Eu", "mean": 4.36, "tensor": [[4.38, 0.39, 0.06], [0.39, 4.38, -0.06], [0.05, -0.05, 4.3]]}, {"site": "Pt", "mean": 0.86, "tensor": [[0.14, -1.35, 0], [-1.35, 0.14, 0], [0, 0, 2.29]]}, {"site": "O1", "mean": -2.76, "tensor": [[-3.12, 0.34, 0], [-0.34, -3.12, 0], [0, 0, -2.05]]}, {"site": "O2", "mean": -2.43, "tensor": [[-2.23, 0.46, -0.48], [0.45, -2.17, 0.5], [-0.74, 0.74, -2.89]]}]}, "structure": {"cell": {"a": 6.7, "c": 5.905}, "sites": [["Ba", "2a", 0, 0, 0], ["Eu", "4h", 0.1767, 0.6767, 0.5], ["Pt", "2c", 0, 0.5, 0], ["O", "2b", 0, 0, 0.5], ["O", "8i", 0.1392, 0.3571, 0.2495]], "relaxed_in": "r²SCAN", "starting_structure": "a measured one from the Crystallography Open Database"}, "ground_state": {"method": "r²SCAN", "program": "dft", "energy_above_hull_meV_per_atom": 0, "magnetic_order": "ferromagnetic"}, "notes_on_the_results": {"notes": ["The crystal has no gap in r²SCAN, and a separate run found one of 1.62 eV in HSE06. That gap is without spin–orbit coupling, which could narrow or close it.", "Where the gap without exact exchange is narrow or closed, as it is here, HSE06's electronic permittivity can be far off.", "The remaining notes are on the crystal's structure and ground state.", "The crystal's structure is within 0.1 Å of space group P4/mbm.", "Its Eu has a moment of about 6 μB, which marks it as trivalent, or nearly so. The real trivalent ion has no moment in its ground state, since its orbital moment, which is left out here, cancels its spin. r²SCAN also puts its one empty majority-spin 4f level at or just above the Fermi level, which closes any real gap or makes it far too narrow.", "r²SCAN puts europium's filled 4f states too high, which often closes a gap, and then makes its magnetic order unreliable. In that functional the crystal's electrons nearly fill whole bands, so the real one may well be a semiconductor."]}, "run_times": {"this_property": ["HSE06 single point (18 atoms, 36 k-points, spin-polarised): 75 s on 16 vCPUs (AMD EPYC).", "HSE06 DFPT permittivity and Born charges with their ground state (18 atoms, 36 k-points, spin-polarised): 58 min on 32 vCPUs (AMD EPYC).", "Together these used 31 vCPU-hours."]}}